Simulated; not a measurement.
{"formula": "In15GaSn4", "space_group": "P4/mmm", "property": "Mössbauer parameters", "of": {"nucleus": "119Sn"}, "method": {"name": "r²SCAN", "program": "dft", "known_error": "In our tests its isomer shifts missed 27 measured ones by 0.12 mm/s on average, and its splittings were typically a quarter off, and too large for tin(II)."}, "notes": ["The parameters are for atoms at rest. Velocities are for the γ ray of 23.87 keV. The splitting has the sign of eQVzz, for the excited level's tabulated quadrupole moment Q of −132 mb (Stone, IAEA, INDC(NDS)-0833, 2021). A site's number counts its element's sites in the structure's order.", "The isomer shift is against CaSnO₃ or SnO₂, from the density at the nucleus by a straight line that is fitted to the measured shifts of 27 sites. How well it ranks similar crystals hasn't been tested.", "Spin–orbit coupling is left out, which can move the gradients at and beside In and Sn. In our tests it moved some heavy elements' by next to nothing, and Bi's in Bi₂Se₃ by over half.", "The remaining notes are on the crystal's structure and ground state.", "r²SCAN puts grey tin, the reference for Sn, about 0.1 eV per atom too far below white tin, the metal (against the real difference in Mehl et al., arXiv:2010.07168). So a metal's formation energy can be about 0.1 eV too high for each Sn atom, as our fit to measured intermetallics also finds, with a wide scatter. That changes its energy above the hull only where elemental Sn is a competing phase."], "values": {"sites": {"Sn1": {"isomer_shift_mm_per_s": 2.83, "quadrupole_splitting_mm_per_s": 0.14, "Vzz_1e21_V_per_m2": -1.68, "asymmetry": 0, "Vzz_axis": "along c"}, "Sn2": {"isomer_shift_mm_per_s": 2.83, "quadrupole_splitting_mm_per_s": 0.17, "Vzz_1e21_V_per_m2": -2.03, "asymmetry": 0, "Vzz_axis": "along c"}}, "mean_isomer_shift_mm_per_s": 2.83}, "structure": {"cell": {"a": 4.845, "c": 22.238}, "sites": [["In", "1a", 0, 0, 0], ["In", "2e", 0, 0.5, 0.5], ["In", "2g", 0, 0, 0.1969], ["In", "2g", 0, 0, 0.3988], ["In", "4i", 0, 0.5, 0.0939], ["In", "4i", 0, 0.5, 0.297], ["Ga", "1c", 0.5, 0.5, 0], ["Sn", "2h", 0.5, 0.5, 0.1936], ["Sn", "2h", 0.5, 0.5, 0.3981]], "relaxed_in": "r²SCAN", "starting_structure": "a calculated one from the Alexandria database"}, "ground_state": {"method": "r²SCAN", "program": "dft", "energy_above_hull_meV_per_atom": 59, "magnetic_order": "none"}, "notes_on_the_results": {"notes": ["At Sn1, a coarser mesh of k-points changes the quadrupole splitting by 0.03 mm/s.", "At Sn2, a coarser mesh of k-points changes the quadrupole splitting by 0.03 mm/s.", "By Löwdin's projections, Sn1's valence shell holds 1.57 s and 2.28 p electrons, of which the p orbital along the axis of Vzz holds 0.77 electrons, and the two across it 0.75 each on average; Sn2's valence shell holds 1.57 s and 2.28 p electrons, of which the p orbital along the axis of Vzz holds 0.78 electrons, and the two across it 0.75 each on average. These counts move charge from anions to cations, so they compare only between sites with like neighbours, and to about 0.03 electron. In our tests an imbalance of under 0.2 electron followed the gradient poorly. In a few test crystals an s electron was worth about +3.6 mm/s of shift, and a p electron −0.4."]}, "run_times": {"this_property": ["r²SCAN single point with electric field gradients, 2 runs (20 atoms): 16 s (200 k-points) and 34 s (507 k-points) on 16 vCPUs.", "r²SCAN single point (20 atoms, 392 k-points): 51 s on 16 vCPUs (Intel Xeon).", "Together these used 27 vCPU-minutes."]}}